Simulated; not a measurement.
{"formula": "W3MoSe8", "space_group": "P-6m2", "property": "piezoelectric response", "method": {"name": "r²SCAN+rVV10, from the Berry phases and stresses of strained cells, the Born charges and the vibrations at Γ, at 0 K, with the response to a field in r²SCAN", "program": "dft", "known_error": "In our tests of r²SCAN on three crystals like wurtzite, d₃₃ was 2 to 20% from the measured one, and a soft crystal's coefficients, or those whose electrons' and atoms' parts largely cancel, can be much further off."}, "notes": ["The coefficients are the independent ones of one domain, in Voigt's notation, with x along a and y in the plane of a and b. e is for a held strain, and d for a free crystal.", "The values leave out spin–orbit coupling."], "caution": "Some of these results are doubtful; see the notes after them.", "structure": {"cell": {"a": 3.301, "c": 26.27}, "sites": [["W", "1a", 0, 0, 0], ["W", "2h", "1/3", "2/3", 0.2502], ["Mo", "1b", 0, 0, 0.5], ["Se", "2g", 0, 0, 0.1868], ["Se", "2g", 0, 0, 0.3136], ["Se", "2h", "1/3", "2/3", 0.0634], ["Se", "2h", "1/3", "2/3", 0.4369]], "relaxed_in": "r²SCAN+rVV10", "starting_structure": "a calculated one from the Alexandria database"}, "values": {"largest_longitudinal_e_C_per_m2": 0.04, "largest_longitudinal_d_pC_per_N": 0.3, "largest_shear_d_pC_per_N": 0.6, "size_of_hydrostatic_d_pC_per_N": 0.0, "largest_longitudinal_g_mV_m_per_N": 2.1, "largest_thickness_coupling_k2_percent": 0.0, "largest_shear_thickness_coupling_k2_percent": 0.0, "largest_clamped_film_e31f_C_per_m2": 0.05, "largest_harvesting_figure_GPa": 0.0, "e_C_per_m2": {"e22": -0.04}, "d_pC_per_N": {"d22": -0.3}, "elastic_constants_GPa": {"C11": 199, "C12": 43.4, "C13": 11.1, "C33": 48.3, "C44": 16.1}}, "ground_state": {"method": "r²SCAN+rVV10", "program": "dft", "energy_above_hull_meV_per_atom": 1, "magnetic_order": "none"}, "notes_on_the_results": {"notes": ["The longitudinal e is largest in size along the lattice's [1 −1 0], at −0.04 C/m². Of that, −0.03 comes from the electrons with the atoms held, and −0.01 from the atoms' shifts.", "A plate's most nearly longitudinal thickness vibration has a coupling k² of under 0.1%, however the plate is cut. A shear thickness vibration's k² is under 0.1% in any cut.", "In a film that its substrate holds in the plane, the transverse coefficient e₃₁,f, which is the charge on its faces for a stretch in the plane, is up to 0.05 C/m² in size, with the film's normal along the lattice's [1 −1 0]. With that normal, e₃₁,f is +0.05 C/m² for a stretch along (x, y, z) = (0.50, 0.87, 0.00), against 0.00 for one across that. Of the +0.05, +0.04 comes from the electrons with the atoms held, and +0.01 from the atoms' shifts. The harvesting figure e₃₁,f²/ε is under 0.1 GPa.", "In size, the largest longitudinal d is 0.3 pC/N, along the lattice's [1 −1 0]. The largest voltage coefficient g of a plate with electrodes on its faces, which is d over the free crystal's permittivity, both along its normal, is 2.1 mV m/N, along the lattice's [1 −1 0]. The largest shear coefficient of any cut is 0.6 pC/N in size, with the field along a, and the shear in a plane that contains the field. The crystal isn't polar, so an equal pressure on all sides gives no polarisation.", "No total e here reaches 0.1 C/m², and two programs' values can differ by 0.02 C/m², so e and the figures that follow from it are rough.", "The lowest vibration at Γ, at 15 cm⁻¹, is too near zero to tell whether the crystal would distort.", "The remaining notes are on the crystal's structure and ground state.", "The crystal's relaxation began in space group P3m1 with 12 atoms in the primitive cell, and ended within 0.03 Å of the higher symmetry of space group P-6m2.", "At its size, the gap in r²SCAN+rVV10 is typically 20 to 40% too narrow, by our tests, and can be under half the real one."]}, "run_times": {"this_property": ["r²SCAN+rVV10 finite-difference Γ-point phonons with their ground state (12 atoms, 200 k-points): 2.4 min on 16 vCPUs (AMD EPYC).", "r²SCAN DFPT permittivity and Born charges with their ground state (12 atoms, 200 k-points, 200-point k-mesh for the density and further k-points of its own for the field's response): 64 s on 16 vCPUs (AMD EPYC).", "r²SCAN+rVV10 single point with Berry-phase polarisation, 3 runs (12 atoms, 200 k-points): 84 to 96 s each on 4 vCPUs (AMD EPYC), summing to 4.4 min.", "r²SCAN+rVV10 single point with Berry-phase polarisation, 2 runs (12 atoms, 200 k-points): 67 to 74 s each on 16 vCPUs (AMD EPYC).", "Together these used 1.9 vCPU-hours."]}}